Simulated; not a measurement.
{"material": "amorphous SiO₂/largely crystalline HfO₂ with an oxide layer of 50% Be and 50% Ra", "family": "dipole layers between amorphous silica and largely crystalline hafnia", "design": {"dopant": "Ra", "codopant": "Be", "share": 50}, "added_cations_1e14_per_cm2": {"Be": 3.63, "Ra": 3.63}, "method": "Learned potentials made this structure. NEP89 quenched the two films, and PET-MAD relaxed them, and then, with every mass set to 25 u, melted the middle of the stack at 5000 K, held it at 3200 K for 4.5 ps, cooled it to 1400 K in 9 ps and then to 100 K, and relaxed it. r²SCAN at 500 eV (PAW, Γ point, dipole correction) then relaxed it for up to 12 steps, towards 0.12 eV/Å. Atoms tagged 0 stayed where the potentials put them, and those tagged 2 moved as one body. The undoped stacks' and crystalline oxides' values were calculated beforehand in the DFT code, with the same PAW files. A threshold shift is the vacuum step of a blank, which is the same stack with a layer of HfO₂, less this stack's.", "check_against_measurements": "This method missed its check: for six elements, differences between mean shifts were 0.32 V off, where 0.25 was allowed and predicting no change gives 0.44. That supports a large change's direction, and not its size. The other quantities are unchecked. No measured shift was compared for Be. No measured shift was compared for Ra.", "limits": "There is no silicon channel, gate metal or fixed charge, and the layer was put at the interface by hand. The potentials have no explicit long-range electrostatics. PET-MAD's energies favour large dipoles more than r²SCAN's do, so it probably exaggerates differences between layers. The slab's free faces can set its gap. The melt's height is fixed by an assumed volume for each oxide, which the added thickness mostly repeats.", "note": "This is one small glass. Its step scatters from glass to glass by 0.6 to 1.2 V, depending on the layer, so only the mean of many is a prediction. A state's shares are as the DFT code divides it among the atoms, and another division would give other shares.", "zero_of_the_shifts": "The blank only adds HfO₂ to HfO₂, which should shift nothing, yet its vacuum step lies 0.26 ± 0.05 V from that of the stack with no layer, for an unknown cause. So the zero of these shifts is unsure by about that much, and those from the blank were mostly more negative than the measured ones.", "threshold_shift_of_all_cells_V": {"mean": -0.628, "standard_error": 0.077, "cells": 128, "mean_from_the_stack_with_no_layer": -0.363}, "r2SCAN": {"vacuum_step_hafnia_less_silica_eV": -0.855, "slab_gap_eV": 4.211, "highest_filled_state_shares": {"O": 0.93, "Si": 0.0, "Hf": 0.04, "Ra": 0.02, "Be": 0.0}, "lowest_empty_state_shares": {"O": 0.64, "Si": 0.08, "Hf": 0.05, "Ra": 0.2, "Be": 0.03}, "threshold_shift_V": -0.484, "largest_force_left_eV_per_angstrom": 0.076, "dopants": {"Be": {"effective_coordination_number": 2.97, "oxygen_bond_angstrom": 1.534, "share_of_its_oxygens_on_Si": 0.42, "share_of_its_oxygens_on_Hf": 0.58}, "Ra": {"effective_coordination_number": 5.78, "oxygen_bond_angstrom": 2.785, "share_of_its_oxygens_on_Si": 0.32, "share_of_its_oxygens_on_Hf": 0.73}}, "Si_O_Si_bridges": 44, "oxygens_on_one_Si": 7, "O_O_bonds": 0}, "structure_from_the_learned_potentials": {"cell_angstrom": [10.5, 10.5, 29.0], "elements": "O Si O O O O Si O O O Si O O O Si O O Si O Si O Si O O O Si O Si Si O Si Si O O O O Si O O O O O Si O O O O O Si Si Si Si O O O O O O O O Si O O Si Si Si O O Si O Si O Hf O O O Hf Hf Hf O O O Hf Hf O O O Hf Hf O O Hf O O O O Hf O O Hf Hf Hf O O O O O O Hf O Hf O O O O O Hf O Hf Hf O Hf O Hf O O O O O O Hf O Hf O O O O O Hf Hf O O O O O O Ra Ra Be O O O Be Be O O Ra Ra Be O", "tags": "1010111101100101101110101000101111011100001000010010101001000001011011002222222111221221121211111221122211222111212121212121212122112212121112111111111111111111", "positions_angstrom": [[8.535, 4.355, 12.382], [9.276, 6.598, 8.791], [1.024, 9.516, 9.743], [2.996, 5.014, 5.074], [7.949, 2.108, 11.156], [7.808, 8.893, 12.32], [9.293, 8.6, 12.906], [10.332, 9.611, 12.106], [1.563, 6.036, 6.805], [8.811, 6.08, 10.243], [10.465, 10.356, 10.617], [9.256, 2.443, 7.358], [2.486, 1.594, 8.798], [6.804, 2.492, 13.575], [8.118, 1.306, 7.247], [8.947, 10.35, 10.065], [4.4, 6.165, 12.197], [5.619, 5.34, 8.345], [2.797, 10.338, 11.323], [2.61, 9.267, 10.101], [9.452, 6.933, 12.618], [3.418, 9.474, 7.328], [5.99, 3.881, 11.698], [8.483, 7.932, 8.272], [6.162, 0.0, 13.428], [4.455, 5.193, 5.777], [5.246, 6.572, 5.414], [1.819, 4.564, 6.141], [5.52, 1.455, 13.702], [4.248, 5.209, 7.434], [3.077, 0.252, 12.808], [1.388, 2.445, 9.641], [3.544, 9.658, 13.836], [3.285, 3.968, 13.116], [0.328, 7.123, 8.737], [5.198, 8.545, 11.958], [6.373, 9.581, 12.067], [2.281, 3.06, 10.898], [0.644, 3.569, 8.645], [4.739, 2.2, 7.491], [10.146, 8.079, 6.363], [4.772, 8.794, 6.752], [8.491, 5.918, 11.795], [6.522, 4.073, 7.826], [7.016, 1.912, 6.213], [3.622, 9.763, 8.93], [6.17, 6.789, 7.872], [6.424, 0.049, 10.781], [5.922, 2.996, 6.735], [5.887, 7.631, 6.499], [7.674, 0.84, 10.15], [8.675, 8.676, 6.847], [2.931, 7.817, 10.642], [8.685, 10.321, 6.896], [0.37, 1.442, 10.444], [0.257, 4.085, 6.038], [2.465, 3.141, 6.662], [9.346, 8.662, 14.494], [2.119, 8.528, 7.181], [7.323, 1.287, 8.662], [10.026, 3.853, 7.491], [3.101, 0.407, 6.595], [5.366, 3.873, 5.475], [5.6, 5.441, 11.473], [0.922, 7.451, 7.244], [7.368, 3.197, 12.182], [6.925, 6.259, 12.029], [9.201, 5.213, 7.892], [2.861, 2.694, 12.353], [5.375, 5.484, 9.894], [3.167, 1.871, 7.343], [7.318, 8.254, 6.009], [9.712, 2.486, 22.397], [8.357, 9.49, 23.857], [3.106, 5.986, 23.867], [8.356, 5.985, 23.859], [9.724, 5.985, 22.39], [7.055, 4.233, 23.496], [9.724, 9.487, 22.388], [3.879, 1.1, 17.967], [6.906, 9.562, 19.941], [4.686, 9.3, 16.33], [1.81, 7.735, 23.497], [7.061, 7.736, 23.488], [1.087, 8.075, 19.108], [8.298, 0.75, 21.907], [5.907, 2.488, 23.925], [2.87, 1.766, 16.349], [5.466, 6.032, 18.305], [3.048, 4.228, 21.916], [4.113, 4.423, 18.065], [1.802, 0.738, 23.504], [1.701, 2.567, 19.894], [9.244, 1.206, 18.116], [6.977, 5.844, 19.634], [6.364, 5.492, 16.626], [5.376, 9.669, 18.196], [0.654, 2.486, 23.926], [5.577, 4.233, 22.112], [8.163, 4.21, 19.889], [2.975, 4.185, 19.804], [4.472, 5.986, 22.394], [0.328, 4.233, 22.114], [5.916, 5.991, 23.917], [1.007, 1.99, 16.875], [9.465, 2.52, 20.309], [3.06, 7.738, 21.913], [5.576, 0.74, 22.112], [4.46, 2.487, 22.403], [3.96, 9.473, 19.888], [2.937, 0.928, 19.804], [4.308, 6.002, 20.24], [5.917, 9.484, 23.918], [4.187, 2.541, 20.314], [5.587, 7.738, 22.1], [9.489, 9.444, 20.162], [7.055, 0.739, 23.496], [9.4, 4.315, 18.258], [4.471, 9.488, 22.396], [7.96, 7.817, 19.712], [3.098, 2.489, 23.885], [2.919, 7.55, 19.806], [8.299, 4.227, 21.908], [0.163, 2.623, 18.563], [0.665, 5.989, 23.921], [7.017, 2.651, 19.475], [3.106, 9.489, 23.868], [1.478, 4.39, 18.229], [0.328, 0.74, 22.113], [3.047, 0.75, 21.918], [0.225, 6.14, 18.76], [4.302, 1.555, 12.492], [1.803, 4.233, 23.503], [8.348, 2.488, 23.876], [2.846, 3.71, 15.698], [0.339, 7.737, 22.104], [9.111, 7.412, 18.112], [8.312, 7.738, 21.903], [7.994, 0.816, 19.633], [2.626, 5.463, 16.809], [1.228, 0.136, 19.169], [0.664, 9.483, 23.92], [2.316, 10.49, 15.805], [6.775, 0.451, 17.874], [3.31, 6.02, 15.01], [1.762, 5.908, 20.129], [10.447, 9.975, 16.52], [6.354, 2.778, 16.906], [3.572, 9.765, 15.404], [0.826, 6.367, 16.762], [3.596, 7.011, 17.915], [4.729, 1.638, 15.077], [3.194, 4.586, 14.46], [4.092, 7.54, 11.534], [9.427, 6.023, 20.324], [6.299, 7.881, 18.197], [5.367, 7.374, 14.586], [8.932, 6.223, 15.753], [0.42, 9.414, 19.558], [2.041, 1.492, 13.168]]}, "structure_after_r2SCAN": {"cell_angstrom": [10.5, 10.5, 29.0], "elements": "O Si O O O O Si O O O Si O O O Si O O Si O Si O Si O O O Si O Si Si O Si Si O O O O Si O O O O O Si O O O O O Si Si Si Si O O O O O O O O Si O O Si Si Si O O Si O Si O Hf O O O Hf Hf Hf O O O Hf Hf O O O Hf Hf O O Hf O O O O Hf O O Hf Hf Hf O O O O O O Hf O Hf O O O O O Hf O Hf Hf O Hf O Hf O O O O O O Hf O Hf O O O O O Hf Hf O O O O O O Ra Ra Be O O O Be Be O O Ra Ra Be O", "tags": "1010111101100101101110101000101111011100001000010010101001000001011011002222222111221221121211111221122211222111212121212121212122112212121112111111111111111111", "positions_angstrom": [[8.479, 4.578, 12.461], [9.276, 6.598, 8.791], [1.014, 9.638, 9.789], [2.996, 5.014, 5.074], [7.905, 2.37, 11.106], [7.741, 9.162, 12.414], [9.226, 8.827, 12.984], [10.316, 9.753, 12.151], [1.563, 6.036, 6.805], [8.902, 6.127, 10.275], [10.464, 10.487, 10.676], [9.256, 2.443, 7.358], [2.486, 1.594, 8.798], [6.831, 2.659, 13.597], [8.118, 1.306, 7.247], [8.939, 10.536, 10.148], [4.392, 6.339, 12.219], [5.619, 5.34, 8.345], [2.854, 10.531, 11.314], [2.605, 9.4, 10.155], [9.338, 7.16, 12.685], [3.418, 9.474, 7.328], [5.942, 4.094, 11.823], [8.483, 7.932, 8.272], [6.029, 0.244, 13.475], [4.455, 5.193, 5.777], [5.246, 6.572, 5.414], [1.819, 4.564, 6.141], [5.463, 1.735, 13.76], [4.248, 5.209, 7.434], [3.024, 0.523, 12.802], [1.438, 2.509, 9.661], [3.454, 10.001, 13.914], [2.984, 4.261, 13.207], [0.328, 7.123, 8.737], [5.138, 8.775, 11.998], [6.3, 9.824, 12.125], [2.34, 3.234, 10.84], [0.644, 3.569, 8.645], [4.739, 2.2, 7.491], [10.146, 8.079, 6.363], [4.772, 8.794, 6.752], [8.461, 6.113, 11.812], [6.522, 4.073, 7.826], [7.016, 1.912, 6.213], [3.622, 9.763, 8.93], [6.17, 6.789, 7.872], [6.386, 0.289, 10.842], [5.922, 2.996, 6.735], [5.887, 7.631, 6.499], [7.661, 1.021, 10.198], [8.675, 8.676, 6.847], [2.884, 7.967, 10.748], [8.685, 10.321, 6.896], [0.423, 1.555, 10.509], [0.257, 4.085, 6.038], [2.465, 3.141, 6.662], [9.306, 8.963, 14.559], [2.119, 8.528, 7.181], [7.323, 1.287, 8.662], [10.026, 3.853, 7.491], [3.101, 0.407, 6.595], [5.366, 3.873, 5.475], [5.569, 5.631, 11.461], [0.922, 7.451, 7.244], [7.344, 3.403, 12.22], [6.9, 6.506, 11.858], [9.201, 5.213, 7.892], [2.787, 2.972, 12.374], [5.314, 5.489, 9.88], [3.167, 1.871, 7.343], [7.318, 8.254, 6.009], [9.684, 3.221, 22.473], [8.33, 10.225, 23.934], [3.079, 6.721, 23.944], [8.329, 6.721, 23.935], [9.697, 6.72, 22.467], [7.028, 4.969, 23.573], [9.697, 10.222, 22.465], [3.84, 1.732, 18.044], [6.909, 10.301, 20.016], [4.647, 9.9, 16.42], [1.782, 8.471, 23.574], [7.034, 8.472, 23.565], [1.089, 8.813, 19.158], [8.271, 1.485, 21.984], [5.88, 3.223, 24.002], [2.797, 2.262, 16.411], [5.483, 6.749, 18.406], [3.021, 4.964, 21.993], [4.142, 5.13, 18.171], [1.775, 1.473, 23.581], [1.693, 3.275, 19.979], [9.235, 1.85, 18.213], [6.978, 6.55, 19.733], [6.363, 6.203, 16.722], [5.336, 10.386, 18.255], [0.627, 3.221, 24.003], [5.55, 4.969, 22.189], [8.185, 4.927, 19.943], [2.963, 4.901, 19.872], [4.445, 6.722, 22.471], [0.301, 4.969, 22.19], [5.889, 6.726, 23.993], [0.968, 2.613, 16.934], [9.458, 3.251, 20.383], [3.034, 8.474, 21.989], [5.549, 1.475, 22.189], [4.433, 3.223, 22.48], [3.946, 10.184, 19.988], [2.918, 1.64, 19.901], [4.295, 6.738, 20.327], [5.89, 10.22, 23.995], [4.162, 3.257, 20.393], [5.56, 8.473, 22.177], [9.492, 10.138, 20.253], [7.028, 1.474, 23.572], [9.421, 5.005, 18.301], [4.444, 10.223, 22.473], [7.955, 8.541, 19.775], [3.071, 3.224, 23.962], [2.915, 8.266, 19.86], [8.272, 4.962, 21.985], [0.163, 3.264, 18.63], [0.638, 6.725, 23.998], [7.009, 3.405, 19.516], [3.078, 10.224, 23.945], [1.501, 5.067, 18.302], [0.301, 1.476, 22.19], [3.02, 1.485, 21.994], [0.234, 6.864, 18.81], [4.233, 1.871, 12.546], [1.776, 4.968, 23.58], [8.321, 3.223, 23.953], [2.926, 4.223, 15.834], [0.312, 8.472, 22.18], [9.105, 8.125, 18.175], [8.284, 8.474, 21.98], [7.946, 1.563, 19.68], [2.652, 6.09, 16.854], [1.2, 0.873, 19.284], [0.637, 10.219, 23.996], [2.24, 10.996, 15.854], [6.707, 1.184, 17.94], [3.27, 6.48, 14.988], [1.751, 6.634, 20.19], [10.336, 10.412, 16.649], [6.118, 3.482, 16.974], [3.506, 10.272, 15.476], [0.871, 7.034, 16.822], [3.563, 7.666, 17.972], [4.68, 2.041, 15.105], [3.108, 5.018, 14.512], [4.062, 7.722, 11.631], [9.44, 6.736, 20.391], [6.266, 8.599, 18.337], [5.375, 7.918, 14.7], [8.993, 6.592, 15.828], [0.409, 10.134, 19.644], [1.933, 1.73, 13.065]]}, "run_times": ["melt and quench of 2 cells with the learned potential PET-MAD, 64 runs (160 atoms): 2,158 to 6,108 s each on 4 vCPUs (AMD EPYC, Intel Xeon).", "r²SCAN relaxation, 128 runs (160 atoms): 242 to 1,417 s each on 16 vCPUs (AMD EPYC, Intel Xeon).", "HSE06 single point, 4 runs (160 atoms): 644 to 973 s each on 16 vCPUs (AMD EPYC, Intel Xeon)."]}